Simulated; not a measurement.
{"title": "First ligand exchange, on GaN(0001), with OH on three in four of the top Ga atoms and H₂O on the rest: SiMe₃(NMe₂) binds at O–H and loses NMe₂ as HNMe₂", "sort": "first ligand exchange", "process": "Steps of this sort occur in an inhibitor's adsorption for area-selective deposition. These molecules and this surface are one of many combinations that were calculated for comparison, and need not be a working process.", "equation": "O–H* + SiMe₃(NMe₂) → O–SiMe₃* + HNMe₂", "notation": "A star marks what is bound to the surface. Me is methyl and NMe₂ is dimethylamido.", "surface": "GaN(0001), with OH on three in four of the top Ga atoms and H₂O on the rest", "molecules": ["SiMe₃(NMe₂), (dimethylamino)trimethylsilane (DMATMS)", "HNMe₂, dimethylamine"], "series": [{"series": "on several surfaces: SiMe₃(NMe₂) binds at X–H and loses NMe₂ as HNMe₂", "what_changes": "the surface", "here": "GaN(0001), with OH on three in four of the top Ga atoms and H₂O on the rest"}], "method": {"slab": "The slab was cut from the bulk crystal, with 4 bilayers, and H on three in four of the back's N atoms, which fills its bands. The lowest 2 bilayers and those H are held. The top's arrangement is the lowest in DFT of several that annealing with the learned potential PET-MAD-S proposed. The cell has r²SCAN+rVV10's own lattice constants. The slab is undoped, so the field of the crystal's spontaneous polarisation isn't screened by carriers. For this record DFT relaxed all but the 57 held atoms of the slab's 132 (Ga₄₈N₄₈H₂₄O₁₂), in a periodic cell of 11.01 by 11.01 Å at 120° (1.05 nm²) that is 30 Å high.", "dft": "Plane-wave PAW DFT in our DFT code, with a cutoff of 540 eV (around which the plane waves fade out), a 2×2 mesh of k-points shifted from Γ by 0.5 and 0.5 of a step, Gaussian smearing of 0.01 eV and a dipole correction. Each gas is one molecule in a box, at the same cutoff. Structures were converged on r²SCAN+rVV10's own forces, to 0.03 eV/Å unless a doubt says otherwise, by our optimiser, in which a learned potential only chooses the next point. Each energy is then a single point with a search for lower electronic states, magnetic ones included. The values in HSE06-D3(BJ), rev-vdW-DF2, RPBE and ωB97M-V are such single points on r²SCAN+rVV10's structures, and not those methods' own minima or saddles. RPBE has no dispersion term, so can put a state that dispersion binds, as it does a large adsorbed molecule, far too high.", "search": "Paths were searched with the potential PET-MAD (PET-MAD-S 1.6, learned from r²SCAN without spin), with D3(BJ) added. From 11 choices of reacting atoms it relaxed 199 poses with the bonds half made, tried to climb from 44 of them to saddles, and drove the bonds from 20 other starts, and found 4 paths, repeats included. The choices were of these sorts: at an OH₂ bonded to one Ga, with that group's own hydrogen; at an OH bonded to one Ga, with that group's own hydrogen; at an OH₂ bonded to one Ga, with the proton of a neighbour, an OH bonded to one Ga; at an OH bonded to one Ga, with the proton of a neighbour, an OH bonded to one Ga; at an OH₂ bonded to one Ga, with the proton of a neighbour, an OH₂ bonded to one Ga. A second learned potential made 99 further searches for saddles and relaxed 200 poses of the adsorbed gas. 3 of the lowest paths were then tried in DFT. The record gives one that runs downhill from the gas if there is one, and otherwise the lowest, preferring those without side reactions. Each saddle has a negative curvature in DFT, and was followed down on both sides. A lower path, or another reaction altogether, may exist. Any barrier between the gas and the path's start wasn't searched for in DFT.", "zero_point_terms": "They are harmonic, from the vibrations of 10 atoms at and around the reacting bonds, with all the others held. Each is for r²SCAN+rVV10's own states, and needn't suit a method whose value is between others. None is given for a value whose free molecule isn't wholly among those atoms. ", "warnings": "The optimiser's points go through the program's interface for dynamics, which can warn of a trajectory's energy whenever the search jumps to an unrelated structure. A real change of electronic state at a given structure shows against its single point, and is then listed as a doubt."}, "known_errors": ["This sort of step missed our check against measurements. Against 4 measured apparent activation energies, of silanes with silica's OH and of water with Al–CH₃, with zero-point terms added, r²SCAN+rVV10 was off by 0.27 eV on average (31% of their mean size), and too low in 2. On the same structures the error was 0.26 eV (30%) in HSE06-D3(BJ), 0.28 eV (33%) in rev-vdW-DF2, 0.48 eV (56%) in RPBE. Of 5 differences over 0.3 eV between those cases, r²SCAN+rVV10 had the right sign in 3, and was off by 0.45 eV (55%) on average. One reference was measured in supercritical CO₂, and one is our slope through two measured rates. No barrier of a metal precursor, or on a nitride, was checked. As a rough test of energies, one molecule's ligand exchanges in r²SCAN+rVV10 released this share of a whole cycle's measured heat, which includes the film's condensation: 72% for Al₂O₃.", "In 97 random steps of this kind, searched with one potential, a second search with twice the tries found a path more than 0.1 eV lower, or one with no barrier, in 16, where barriers averaged 0.9 eV. Three slower ones hadn't ended, and neither search can find a mechanism that wasn't among its routes.", "On our structures, mostly of non-metals, VASP's single points repeated 133 of r²SCAN+rVV10's barriers to 0.008 eV on average (1% of their mean size), and 159 reaction energies to 0.012 eV (1%). A finer k-mesh moved such values by under 0.01 eV on average (under 1%), and by 0.17 eV at most.", "Energies are electronic ones, extrapolated to no smearing, with no zero-point, thermal or entropy terms and no spin–orbit coupling. They hold for this slab and coverage, and the slab's size wasn't varied for this case."], "doubts": ["Some of these results are doubtful; see the notes after them."], "reacting_bonds": {"site_and_mechanism": "at an OH bonded to one Ga, with that group's own hydrogen", "bonds_to_form": ["H128–N147", "Si133–O127"], "bonds_to_break": ["O127–H128"], "bonds_free_to_break_or_stay": ["Si133–N147"]}, "outcome": "One saddle was found on the path.", "values": [{"quantity": "barrier", "definition": "The energy of the saddle less that of the path's start.", "eV": {"r²SCAN+rVV10": 1.24, "HSE06-D3(BJ)": 1.36, "rev-vdW-DF2": 1.29, "RPBE": 1.96, "ωB97M-V": 1.28}, "agreement": "The slab's 4 methods with dispersion span 0.12 eV, or 10% of r²SCAN+rVV10's value.", "zero_point_term_to_add_eV": {"r²SCAN+rVV10": 0.03}}, {"quantity": "saddle's energy from the gas", "definition": "The energy of the saddle less that of the reactants apart. It's negative where the saddle lies below the gas's level.", "eV": {"r²SCAN+rVV10": 0.58, "HSE06-D3(BJ)": 0.69, "rev-vdW-DF2": 0.69, "RPBE": 2.3, "ωB97M-V": 0.63}, "agreement": "The slab's 4 methods with dispersion agree on the sign, and span 0.11 eV, or 19% of r²SCAN+rVV10's value. RPBE, without dispersion, has the same sign as r²SCAN+rVV10."}, {"quantity": "reverse barrier", "definition": "The energy of the saddle less that of the path's end.", "eV": {"r²SCAN+rVV10": 1.53, "HSE06-D3(BJ)": 1.67, "rev-vdW-DF2": 1.42, "RPBE": 1.87, "ωB97M-V": 1.6}, "agreement": "The slab's 4 methods with dispersion span 0.25 eV, or 16% of r²SCAN+rVV10's value.", "zero_point_term_to_add_eV": {"r²SCAN+rVV10": -0.01}}, {"quantity": "largest rise", "definition": "Each method's own largest rise from one state to a later one, between the reactants and the products, among the states that it calculated. In r²SCAN+rVV10 it's from the path's start to the saddle.", "eV": {"r²SCAN+rVV10": 1.24, "HSE06-D3(BJ)": 1.36, "rev-vdW-DF2": 1.29, "RPBE": 2.3, "ωB97M-V": 1.28}, "agreement": "The slab's 4 methods with dispersion span 0.12 eV, or 10% of r²SCAN+rVV10's value.", "zero_point_term_to_add_eV": {"r²SCAN+rVV10": 0.03}}, {"quantity": "adsorption energy", "definition": "The energy of the path's start less that of the reactants apart. It's negative where the gas binds, before it reacts. Only places near the reacting sites were searched.", "eV": {"r²SCAN+rVV10": -0.66, "HSE06-D3(BJ)": -0.66, "rev-vdW-DF2": -0.59, "RPBE": 0.33, "ωB97M-V": -0.65}, "agreement": "The slab's 4 methods with dispersion agree on the sign, and span 0.07 eV, or 11% of r²SCAN+rVV10's value. RPBE, without dispersion, has the opposite sign to r²SCAN+rVV10."}, {"quantity": "reaction energy", "definition": "The energy of the products apart less that of the reactants apart. It's negative where the step releases energy. The surface after was relaxed from this path's end, and may not be in its lowest form.", "eV": {"r²SCAN+rVV10": -0.62, "HSE06-D3(BJ)": -0.66, "rev-vdW-DF2": -0.44, "RPBE": 0.13, "ωB97M-V": -0.63}, "agreement": "The slab's 4 methods with dispersion agree on the sign, and span 0.22 eV, or 35% of r²SCAN+rVV10's value. RPBE, without dispersion, has the opposite sign to r²SCAN+rVV10."}, {"quantity": "reaction energy before anything leaves", "definition": "The energy of the path's end less that of the reactants apart.", "eV": {"r²SCAN+rVV10": -0.96, "HSE06-D3(BJ)": -0.97, "rev-vdW-DF2": -0.72, "RPBE": 0.43, "ωB97M-V": -0.97}, "agreement": "The slab's 4 methods with dispersion agree on the sign, and span 0.25 eV, or 26% of r²SCAN+rVV10's value. RPBE, without dispersion, has the opposite sign to r²SCAN+rVV10."}, {"quantity": "desorption energy of what leaves", "definition": "The energy of the products apart less that of the path's end. It includes the surface's relaxation afterwards, and no barrier to it was searched for.", "eV": {"r²SCAN+rVV10": 0.34, "HSE06-D3(BJ)": 0.32, "rev-vdW-DF2": 0.28, "RPBE": -0.3, "ωB97M-V": 0.34}, "agreement": "The slab's 4 methods with dispersion agree on the sign, and span 0.06 eV, or 18% of r²SCAN+rVV10's value. RPBE, without dispersion, has the opposite sign to r²SCAN+rVV10."}], "notes": ["Where two minima follow each other on the path, the saddle between them wasn't located. They can differ in conformation or in bonding.", "A separate search over sites and conformers found no product of this equation alone that lies more than 0.05 eV below this path's.", "No rate is given, since the barrier or the vibrations that were calculated don't support one."], "states": {"about": "All of these are r²SCAN+rVV10's, unless a key names another method. An atom's number is its place in the cell, and a bonded neighbour is any atom within about 1.3 times the sum of the covalent radii, which at a saddle can be a mere contact. Energies count from the surface before the step, with any arriving gas far away. An imaginary wavenumber is from DFT's curvature along a direction that the optimiser's model gave, so its size is a lower limit. Stiff vibrations are the harmonic ones above 1300 cm⁻¹, of the atoms around the reacting bonds alone. A slab's gap and edges are those of the whole thin slab at its k-points, surface states and underside included, so they aren't the material's own. Those points omit Γ, so they can overstate even the slab's gap, and serve only to compare states. Where a molecule has no bound empty level, its LUMO is a state of its box. The dipole is the whole cell's, and is positive where its positive end is on top.", "in_order": [{"state": "the surface before the step", "is": "a minimum", "lengths_Å": {"O127–H128": 0.96}, "stiff_vibrations_per_cm": [3794], "bonded_neighbours_Å": {"O127": "H128 0.96, Ga94 1.84", "H128": "O127 0.96"}, "bader_charges_e": {"O127": -1.26, "H128": 0.58}, "gap_eV": {"r²SCAN+rVV10": 3.03, "HSE06-D3(BJ)": 3.76}, "band_edges_from_the_vacuum_eV": {"r²SCAN+rVV10": {"highest_filled": -6.6, "lowest_empty": -3.56}, "HSE06-D3(BJ)": {"highest_filled": -7.2, "lowest_empty": -3.44}}, "dipole_e_Å": -1.27}, {"state": "the arriving gas", "is": "a molecule of SiC₅H₁₅N", "lengths_Å": {"Si133–N147": 1.73}, "bonded_neighbours_Å": {"Si133": "N147 1.73, C138 1.87, C134 1.87, C142 1.88", "N147": "C148 1.45, C146 1.45, Si133 1.73"}, "bader_charges_e": {"Si133": 3.02, "N147": -1.51}, "homo_lumo_gap_eV": {"r²SCAN+rVV10": 4.76, "HSE06-D3(BJ)": 5.13}}, {"state": "the path's start", "is": "a minimum", "energy_eV": -0.66, "lengths_Å": {"H128–N147": 1.87, "Si133–O127": 3.59, "O127–H128": 0.99, "Si133–N147": 1.76}, "stiff_vibrations_per_cm": [3249], "bonded_neighbours_Å": {"O127": "H128 0.99, Ga94 1.84", "H128": "O127 0.99", "Si133": "N147 1.76, C134 1.87, C138 1.87, C142 1.87", "N147": "C146 1.46, C148 1.47, Si133 1.76"}, "bader_charges_e": {"O127": -1.31, "H128": 0.61, "Si133": 3.0, "N147": -1.48, "sum over the atoms from the gas": 0.05}, "gap_eV": {"r²SCAN+rVV10": 2.27, "HSE06-D3(BJ)": 3.06}, "dipole_e_Å": -1.04}, {"state": "the saddle", "is": "a saddle", "energy_eV": 0.58, "lengths_Å": {"H128–N147": 1.02, "Si133–O127": 2.06, "O127–H128": 2.24, "Si133–N147": 1.93}, "angles_deg": {"O127–H128–N147": 101, "Si133–N147–H128": 108, "H128–O127–Si133": 69, "N147–Si133–O127": 82}, "imaginary_wavenumber_per_cm": 68, "stiff_vibrations_per_cm": [1464, 3419], "bonded_neighbours_Å": {"O127": "Ga94 1.83, Si133 2.06", "H128": "N147 1.02", "Si133": "C134 1.88, C138 1.90, C142 1.96, N147 1.93, O127 2.06", "N147": "H128 1.02, C148 1.48, C146 1.49, Si133 1.93"}, "bader_charges_e": {"O127": -1.4, "H128": 0.45, "Si133": 2.98, "N147": -1.27}, "gap_eV": {"r²SCAN+rVV10": 2.64, "HSE06-D3(BJ)": 3.34}, "dipole_e_Å": -1.09}, {"state": "intermediate 1", "is": "a minimum", "energy_eV": 0.57, "lengths_Å": {"H128–N147": 1.02, "Si133–O127": 1.91, "O127–H128": 2.29, "Si133–N147": 1.96}}, {"state": "the path's end", "is": "a minimum", "energy_eV": -0.96, "lengths_Å": {"H128–N147": 1.01, "Si133–O127": 1.64, "O127–H128": 4.09, "Si133–N147": 4.17}, "stiff_vibrations_per_cm": [1483, 3495], "bonded_neighbours_Å": {"O127": "Si133 1.64, Ga94 1.81", "H128": "N147 1.01", "Si133": "O127 1.64, C142 1.86, C134 1.88, C138 1.88", "N147": "H128 1.01, C146 1.45, C148 1.45"}, "bader_charges_e": {"O127": -1.55, "H128": 0.34, "Si133": 3.05, "N147": -1.03}, "gap_eV": {"r²SCAN+rVV10": 1.62, "HSE06-D3(BJ)": 2.45}, "dipole_e_Å": -1.37}, {"state": "the surface after the step", "is": "a minimum", "lengths_Å": {"Si133–O127": 1.64}, "bonded_neighbours_Å": {"O127": "Si133 1.64, Ga94 1.81", "Si133": "O127 1.64, C142 1.86, C138 1.88, C134 1.88"}, "bader_charges_e": {"O127": -1.55, "Si133": 3.06}, "gap_eV": {"r²SCAN+rVV10": 3.02, "HSE06-D3(BJ)": 3.75}, "band_edges_from_the_vacuum_eV": {"r²SCAN+rVV10": {"highest_filled": -6.51, "lowest_empty": -3.49}, "HSE06-D3(BJ)": {"highest_filled": -7.12, "lowest_empty": -3.37}}, "dipole_e_Å": -1.22}, {"state": "the leaving gas", "is": "a molecule of C₂H₇N", "lengths_Å": {"H128–N147": 1.01}, "stiff_vibrations_per_cm": [1477, 3517], "bonded_neighbours_Å": {"H128": "N147 1.01", "N147": "H128 1.01, C146 1.45, C148 1.45"}, "bader_charges_e": {"H128": 0.34, "N147": -1.03}, "homo_lumo_gap_eV": {"r²SCAN+rVV10": 5.15, "HSE06-D3(BJ)": 5.61}}]}, "structures": {"about": "Positions in Å of the reacting groups and the atoms that hold them, with the vacuum along +z. The slab is periodic in its plane, so two bonded atoms may be printed a cell apart. The minima and saddles are r²SCAN+rVV10's.", "the path's start": "Ga94 7.37 3.18 15.44; O127 7.81 3.43 17.21; H128 7.25 3.21 17.99; Si133 7.96 3.75 20.78; C134 9.57 2.84 20.60; H135 9.91 2.76 19.56; H136 10.35 3.39 21.14; H137 9.54 1.83 21.02; C138 8.17 5.53 20.26; H139 8.76 6.05 21.01; H140 7.23 6.07 20.15; H141 8.71 5.62 19.31; C142 7.42 3.71 22.58; H143 6.53 4.32 22.75; H144 8.21 4.10 23.23; H145 7.19 2.69 22.91; C146 6.71 1.51 19.82; N147 6.73 2.97 19.78; C148 5.38 3.50 19.95; H149 7.69 1.10 19.59; H150 6.01 1.14 19.06; H151 6.37 1.13 20.80; H152 5.39 4.59 19.92; H153 4.94 3.19 20.91; H154 4.74 3.15 19.14", "the saddle": "Ga94 7.37 3.20 15.62; O127 7.55 3.49 17.42; H128 5.56 2.81 18.20; Si133 7.55 3.41 19.48; C134 8.72 1.95 19.55; H135 8.59 1.24 18.74; H136 9.76 2.30 19.56; H137 8.59 1.42 20.49; C138 8.17 5.20 19.54; H139 8.88 5.23 20.36; H140 7.34 5.85 19.83; H141 8.63 5.66 18.66; C142 7.23 3.49 21.42; H143 6.68 4.37 21.75; H144 8.23 3.56 21.88; H145 6.76 2.62 21.88; C146 5.66 1.34 19.58; N147 5.75 2.77 19.20; C148 4.69 3.55 19.88; H149 6.24 0.75 18.87; H150 4.62 1.03 19.57; H151 6.06 1.21 20.58; H152 4.87 4.62 19.74; H153 4.70 3.32 20.94; H154 3.73 3.29 19.44", "the path's end": "Ga94 7.35 3.18 15.49; O127 7.49 3.36 17.29; H128 5.88 0.20 19.33; Si133 7.38 3.30 18.93; C134 8.45 1.93 19.63; H135 8.34 0.98 19.09; H136 9.51 2.18 19.67; H137 8.13 1.74 20.66; C138 8.03 4.88 19.72; H139 8.17 4.67 20.78; H140 7.33 5.72 19.66; H141 9.00 5.22 19.34; C142 5.64 3.09 19.56; H143 5.08 2.36 18.98; H144 5.09 4.03 19.52; H145 5.68 2.76 20.60; C146 6.37 -1.60 20.15; N147 5.71 -0.31 20.19; C148 4.28 -0.42 20.41; H149 7.43 -1.47 19.92; H150 5.93 -2.30 19.40; H151 6.29 -2.08 21.12; H152 3.82 0.56 20.37; H153 4.10 -0.84 21.41; H154 3.77 -1.07 19.68"}, "notes_on_the_results": {"doubts": ["Another proposed path, which might be lower, came to nothing in DFT. What stays took another site."]}, "run_times": ["search for the step's paths with the learned potential PET-MAD and D3(BJ) (154 atoms): 5,902 s on 16 vCPUs (Intel Xeon).", "first guesses at the step's saddles with the learned potential PET-MAD and D3(BJ) (154 atoms): 622 s on 16 vCPUs (AMD EPYC).", "searches for saddles and their ends with a learned potential, and not DFT, 2 runs (154 atoms): 39 to 299 s each on one shared H100.", "relaxations with a learned potential, and not DFT, 2 runs (144 to 154 atoms): 18 to 50 s each on one shared H100.", "checks of the proposed structures with the learned potential PET-MAD and D3(BJ), 2 runs (154 atoms): 62 to 86 s each on 8 vCPUs (AMD EPYC).", "r²SCAN+rVV10 relaxation in our DFT code, with the learned potential PET-MAD choosing the steps, 10 runs (132 to 154 atoms): 90 to 318 s each on 16 vCPUs (AMD EPYC, Intel Xeon).", "r²SCAN+rVV10 single point in our DFT code, with a search for lower electronic states, 14 runs (132 to 154 atoms): 174 to 541 s each on 16 vCPUs (AMD EPYC, Intel Xeon).", "r²SCAN+rVV10 relaxation of a molecule in our DFT code, with the learned potential PET-MAD choosing the steps, 3 runs (10 to 22 atoms): 17 to 38 s each on 8 vCPUs (AMD EPYC).", "r²SCAN+rVV10 single point of a molecule in our DFT code, with a search for lower electronic states, 3 runs (10 to 22 atoms): 19 to 52 s each on 8 vCPUs (AMD EPYC).", "r²SCAN+rVV10 search for saddles and their ends in our DFT code, with the learned potential PET-MAD choosing the steps, 2 runs (154 atoms): 1,097 to 7,475 s each on 16 vCPUs (AMD EPYC).", "search for the lowest product with the learned potential PET-MAD and D3(BJ) (154 atoms): 589 s on 16 vCPUs (Intel Xeon).", "rev-vdW-DF2 single point of a molecule in our DFT code, with a search for lower electronic states, 2 runs (10 to 22 atoms): 17 to 30 s each on 8 vCPUs (AMD EPYC).", "RPBE single point of a molecule in our DFT code, with a search for lower electronic states, 2 runs (10 to 22 atoms): 12 to 18 s each on 8 vCPUs (AMD EPYC).", "HSE06-D3(BJ) single point of a molecule in our DFT code, with a search for lower electronic states (22 atoms): 15 s on one H200.", "ωB97M-V single point of a molecule in our DFT code, with a search for lower electronic states (22 atoms): 19 s on one H200.", "HSE06-D3(BJ) single point of a molecule in our DFT code, with a search for lower electronic states (10 atoms): 20 s on 8 vCPUs (AMD EPYC).", "ωB97M-V single point of a molecule in our DFT code, with a search for lower electronic states (10 atoms): 58 s on 8 vCPUs (AMD EPYC).", "rev-vdW-DF2 single point in our DFT code, with a search for lower electronic states (132 atoms): 136 s on 16 vCPUs (AMD EPYC).", "RPBE single point in our DFT code, with a search for lower electronic states (132 atoms): 112 s on 16 vCPUs (AMD EPYC).", "HSE06-D3(BJ) single point in our DFT code, with a search for lower electronic states (132 atoms): 24 s on one H200.", "ωB97M-V single point in our DFT code, with a search for lower electronic states (132 atoms): 68 s on one H200.", "rev-vdW-DF2 single points on 4 structures in our DFT code, with a search for lower electronic states (154 atoms): 651 s on 16 vCPUs (AMD EPYC).", "RPBE single points on 4 structures in our DFT code, with a search for lower electronic states (154 atoms): 586 s on 16 vCPUs (AMD EPYC).", "HSE06-D3(BJ) single points on 4 structures in our DFT code, with a search for lower electronic states (154 atoms): 95 s on one H200.", "ωB97M-V single points on 4 structures in our DFT code, with a search for lower electronic states (154 atoms): 258 s on one H200.", "r²SCAN+rVV10 force constants by finite differences in our DFT code, 5 runs (132 to 154 atoms): 416 to 3,513 s each on 16 vCPUs (AMD EPYC, Intel Xeon).", "r²SCAN+rVV10 force constants by finite differences in our DFT code, 2 runs (10 to 22 atoms): 70 to 278 s each on 8 vCPUs (AMD EPYC)."]}